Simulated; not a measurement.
{"formula": "Yb8Tl3", "space_group": "P-1", "property": "electric field gradients and quadrupole couplings", "method": {"name": "r²SCAN", "program": "dft", "known_error": "In our tests on 74 crystals, 83 quadrupole couplings of various elements lay typically 10% from the measured ones, and within 25% four times in five, though small ones can be far off."}, "notes": ["The gradients are for atoms at rest. Vzz is the tensor's principal value of largest size. A site's number counts its element's sites in the structure's order.", "Spin–orbit coupling is left out, which can move the gradients at and beside Yb and Tl. In our tests it moved some heavy elements' by next to nothing, and Bi's in Bi₂Se₃ by over half.", "We haven't compared a gradient at Tl1, Tl2, Tl3 and Tl4 with measurement, so the known error doesn't cover it.", "The remaining notes are on the crystal's structure and ground state.", "r²SCAN binds trivalent Yb too weakly, by about 0.6 eV for each Yb atom beyond its usual error, and divalent YbCl₂ by 0.4, in our tests against measurement. It also puts Yb's filled 4f levels too high, which narrows the gap of a compound of divalent Yb or closes it."], "caution": "Some of these results are doubtful; see the notes after them.", "structure": {"cell": {"a": 9.307, "b": 9.347, "c": 9.462, "alpha": 98.95, "beta": 101.22, "gamma": 119.66}, "sites": [["Yb", "2i", 0.0353, 0.7032, 0.1476], ["Yb", "2i", 0.0312, 0.7006, 0.7909], ["Yb", "2i", 0.1706, 0.1184, 0.386], ["Yb", "2i", 0.2016, 0.4945, 0.6158], ["Yb", "2i", 0.2687, 0.1552, 0.7934], ["Yb", "2i", 0.3798, 0.3988, 0.1441], ["Yb", "2i", 0.4188, 0.7673, 0.3916], ["Yb", "2i", 0.4624, 0.0619, 0.173], ["Tl", "1a", 0, 0, 0], ["Tl", "1h", 0.5, 0.5, 0.5], ["Tl", "2i", 0.1764, 0.8378, 0.5273], ["Tl", "2i", 0.3274, 0.6627, 0.9999]], "relaxed_in": "r²SCAN", "starting_structure": "a calculated one from the Materials Project"}, "values": {"sites": {"Yb1": {"Vzz_1e21_V_per_m2": null}, "Yb2": {"Vzz_1e21_V_per_m2": null}, "Yb3": {"Vzz_1e21_V_per_m2": null}, "Yb4": {"Vzz_1e21_V_per_m2": null}, "Yb5": {"Vzz_1e21_V_per_m2": null}, "Yb6": {"Vzz_1e21_V_per_m2": null}, "Yb7": {"Vzz_1e21_V_per_m2": null}, "Yb8": {"Vzz_1e21_V_per_m2": null}, "Tl1": {"Vzz_1e21_V_per_m2": 17.0, "asymmetry": 0.14, "Vzz_axis": "at 64° to its shortest bond (to Yb)"}, "Tl2": {"Vzz_1e21_V_per_m2": 2.36, "asymmetry": 0.45, "Vzz_axis": "at 22° to its shortest bond (to Yb)"}, "Tl3": {"Vzz_1e21_V_per_m2": 4.72, "asymmetry": 0.25, "Vzz_axis": "at 56° to its shortest bond (to Yb)"}, "Tl4": {"Vzz_1e21_V_per_m2": -14.9, "asymmetry": 0.21, "Vzz_axis": "at 55° to its shortest bond (to Yb)"}}}, "ground_state": {"method": "r²SCAN", "program": "dft", "energy_above_hull_meV_per_atom": 20, "magnetic_order": "none"}, "notes_on_the_results": {"notes": ["In 10²¹ V/m², Vzz comes out as +6.05 (asymmetry 0.65) at Yb1, −5.67 (asymmetry 0.27) at Yb2, −5.75 (asymmetry 0.37) at Yb3, −4.97 (asymmetry 0.39) at Yb4, −4.45 (asymmetry 0.63) at Yb5, −5.85 (asymmetry 0.91) at Yb6, −5.54 (asymmetry 0.49) at Yb7 and +4.02 (asymmetry 0.20) at Yb8. That isn't given as a value, since the f shell may be partly filled, and this calculation can't be relied on for which of its orbitals are filled.", "By Löwdin's projections, Tl1's p orbital along the axis of Vzz holds 0.77 electrons, and the two across it 0.86 each on average; Tl3's p orbital along the axis of Vzz holds 0.82 electrons, and the two across it 0.84 each on average; Tl4's p orbital along the axis of Vzz holds 0.89 electrons, and the two across it 0.82 each on average. These counts move charge from anions to cations, so they compare only between sites with like neighbours, and to about 0.03 electron. In our tests an imbalance of under 0.2 electron followed the gradient poorly.", "Where the asymmetry is near 1, Vzz's sign and axis say little.", "The remaining notes are on the crystal's structure and ground state.", "Spin–orbit coupling takes the ground state's density of states at the Fermi level from 0.86 to 4.27 per eV per atom. So large a change may come from a sharp peak, and is then unreliable."]}, "run_times": {"this_property": ["r²SCAN single point with electric field gradients, 2 runs (22 atoms): 7.7 min (180 k-points) and 23 min (7×7×7 k-mesh) on 16 vCPUs (Intel Xeon).", "r²SCAN single point (22 atoms, 180 k-points): 9.4 min on 16 vCPUs (Intel Xeon).", "Together these used 11 vCPU-hours."]}}